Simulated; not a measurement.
{"formula": "LaGaTe2", "space_group": "P2_1/m", "property": "doping limits", "method": {"name": "r²SCAN+rVV10 supercells of the charged native defects, at one k-point, corrected for their size, and set against HSE06's band edges", "program": "VASP 6.6.1, with our DFT code for the band edges and the permittivity, and pydefect 0.10.1 for the correction", "known_error": "Where two crystals' limits differed by 0.75 eV or more, the one with the lower value had reached the higher measured carrier density in 26 of 26 p-type pairs, mostly against three oxides, and 36 of 47 n-type ones, and in wide gaps the limits can be too hopeful by 0.7 eV or more."}, "notes": ["A limit is the Fermi level at which the first of these native defects costs nothing, and says nothing of whether a dopant dissolves or is shallow.", "The remaining notes are on the crystal's structure and ground state.", "The gap in r²SCAN+rVV10 is typically 20 to 30% too narrow, by our tests."], "caution": "Some of these results are doubtful; see the notes after them.", "values": {"host_band_gap_eV": 1.52, "p_type_limit_above_valence_band_eV": null, "n_type_limit_below_conduction_band_eV": 0.49, "growth_for_these_limits": "the only one that competing phases leave"}, "structure": {"cell": {"a": 6.293, "b": 4.503, "c": 8.839, "beta": 110.32}, "sites": [["La", "2e", 0.1359, 0.25, 0.2919], ["Ga", "2e", 0.2663, 0.25, 0.8125], ["Te", "2e", 0.7043, 0.25, 0.4207], ["Te", "2e", 0.7241, 0.25, 0.9306]], "relaxed_in": "r²SCAN+rVV10", "starting_structure": "a calculated one from the Alexandria database"}, "ground_state": {"method": "r²SCAN+rVV10", "program": "our DFT code", "energy_above_hull_meV_per_atom": 23, "magnetic_order": "none"}, "notes_on_the_results": {"notes": ["The limits are from vacancies of La, Ga and Te; interstitial La, Ga and Te; the antisites La on Ga, La on Te, Ga on La, Ga on Te, Te on La and Te on Ga. Net charges are in brackets, with any spin. The elements' usual charges are no guide here, so each is taken with its electrons paired at growing charges of both signs, up to one that is too great for it, and beyond 4 only as far as its ions' full charges lead. One that involves only La keeps its usual charge, though. Unpaired electrons are tried where one of those states has a level for them. A listed state needn't be the defect's stable one anywhere in the gap, and at a high charge may include carriers that the host traps beside it. A defect that rebuilds its bonds in a way that wasn't calculated may cost less, which would make a limit too hopeful. The supercell has 48 atoms, and its images lie 11.0 Å apart. There, at one mean-value k-point, away from Γ, VASP relaxed 163 defect structures with PBEsol, and then, with r²SCAN+rVV10, each defect's best at each charge that it held. A relaxation stops, often at its first step in the second functional, once it is predicted to gain under 4 meV more in the first or 8 meV in the second, and that gain is counted. One that runs out of steps may have up to 50 meV left. The size correction (after Kumagai and Oba) uses a static permittivity of 20 to 39 by axis.", "Aligned by the mean electrostatic potential, HSE06's valence-band top lies 0.10 eV below r²SCAN+rVV10's, and its conduction-band bottom 0.15 eV above r²SCAN+rVV10's, whose gap is 1.27 eV with the supercell's settings. These values leave out spin–orbit coupling, which narrows the ground state's gap by 0.06 eV. The chemical potentials are bounded by the crystal's competing phases, calculated in our DFT code with r²SCAN+rVV10 at 0 K. Any lower form of its own formula is ignored. These energies put the crystal 23 meV per atom above its competing phases of other formulas, which is within the functional's error, so it is taken as level with them, which narrows the chemical potentials' range or fixes them.", "p-type limit: not settled, since the whole cell rearranged around Ga on La (4+), which might pin first. The structures that did settle put it at −0.17 eV or more, counted from the valence-band top into the gap. Only with the Fermi level at that value would La on Ga (2+) and interstitial Ga (3+) cost nothing. This is with chemical potentials, counted from the elements at 0 K, of −3.46 eV for La, 0.00 eV for Ga and −0.83 eV for Te, in equilibrium with elemental Ga, solid GaTe from the Materials Project and solid La₂Te₃ (structure by analogy). The limit depends on how stable solid La₂Te₃ really is, for which only a predicted structure was used.", "In that growth, with the Fermi level at the valence-band top, the formation energies, in the order in which the donors would pin it, are 0.34 eV for La on Ga (2+), 0.52 eV for interstitial Ga (3+), 0.71 eV for Ga on Te (3+), 0.54 eV for interstitial Ga (2+, spin 1/2), 1.80 eV for the Te vacancy (4+), 2.33 eV for La on Te (5+), 1.01 eV for the Te vacancy (2+), 2.44 eV for La on Te (4+, spin 1/2), 1.25 eV for Ga on Te (2+, spin 1/2), 2.25 eV for interstitial La (3+), 3.00 eV for interstitial Te (4+), 2.34 eV for Te on Ga (3+), 1.85 eV for Ga on La (2+), 3.05 eV for La on Te (3+, spin 1), 3.13 eV for Te on La (3+), 3.23 eV for interstitial Te (3+, spin 1/2), 2.18 eV for Te on Ga (2+, spin 1/2), 1.26 eV for interstitial Ga (+), 1.30 eV for La on Ga (+, spin 1/2), 2.87 eV for Te on La (2+, spin 1/2), 3.05 eV for interstitial Te (2+), 3.36 eV for interstitial La (2+, spin 1/2), 1.70 eV for Ga on Te (+), 1.76 eV for the Te vacancy (+, spin 1/2), 3.82 eV for La on Te (2+, spin 1/2), 2.41 eV for Te on Ga (+), 3.11 eV for Te on La (+), 3.90 eV for interstitial Te (+, spin 1/2) and 4.66 eV for La on Te (+, spin 1). Where a defect costs more at a greater charge, by these energies it never takes that charge with the Fermi level in the gap. La on Ga (2+) has 7 Te at 3.06 to 3.67 Å and 2 La at 3.67 Å, where Ga had 5 Te at 2.70 to 3.18 Å and 2 La at 3.27 Å.", "n-type limit: 0.49 eV, counted from the conduction-band bottom into the gap. With the Fermi level there, the Ga vacancy (−) costs nothing. This is in the same growth.", "In that growth, with the Fermi level at the conduction-band bottom, the formation energies, in the order in which the acceptors would pin it, are −0.49 eV for the Ga vacancy (−), −0.99 eV for the La vacancy (3−), −0.36 eV for Ga on La (2−), 0.31 eV for Ga on Te (3−), 0.31 eV for the La vacancy (2−, spin 1/2), 1.19 eV for Te on La (5−), 0.95 eV for Te on Ga (3−), 1.33 eV for Te on La (4−, spin 1/2), 0.78 eV for Ga on Te (2−, spin 1/2), 1.59 eV for the Te vacancy (4−), 1.52 eV for the Te vacancy (3−, spin 1/2), 1.60 eV for Te on La (3−), 1.39 eV for Te on Ga (2−, spin 1/2), 2.67 eV for interstitial Ga (3−), 0.91 eV for Ga on La (−, spin 1/2), 2.15 eV for Te on La (2−, spin 1/2), 2.27 eV for the Te vacancy (2−), 2.51 eV for interstitial Ga (2−, spin 1/2), 1.40 eV for Ga on Te (−, spin 1), 3.50 eV for interstitial Te (2−), 1.81 eV for Te on Ga (−), 6.30 eV for La on Te (3−), 2.22 eV for the Te vacancy (−, spin 1/2), 2.31 eV for interstitial Ga (−), 2.72 eV for Te on La (−), 5.79 eV for La on Te (2−, spin 1/2), 4.00 eV for interstitial Te (−, spin 1/2) and 5.61 eV for La on Te (−, spin 1). Where a defect costs more at a greater charge, by these energies it never takes that charge with the Fermi level in the gap. Around the Ga vacancy (−), its 5 nearest Te (at first 2.70 to 3.18 Å away) move by under 0.05 Å on average, and its 2 nearest La (at first 3.27 Å away) move about 0.05 Å outwards.", "The Ga vacancy (+), the Te vacancy (3+), La on Ga (4+), La on Ga (3+), Ga on La (3+), Ga on La (+), Ga on Te (5+) and Ga on Te (4+) are left out, since each doesn't hold that charge here, and takes electrons from the valence band or from distant atoms. The Ga vacancy (3−), the Ga vacancy (2−), interstitial Te (4−), interstitial Te (3−), La on Ga (2−), La on Ga (−), Ga on La (4−), Ga on La (3−), Te on Ga (5−) and Te on Ga (4−) are left out, since each doesn't hold that charge here, and gives electrons to the conduction band or to distant atoms. Whether a defect holds a charge was tested only in PBEsol or r²SCAN, so a state that is left out might be held with the Fermi level between r²SCAN's band edge and HSE06's. A hole or an electron in a wide orbital that is made of a band's own states is taken to move with that band's edge from r²SCAN to HSE06. The formation energies above include that change, which is 0.19 eV for the Te vacancy (4+), 0.15 eV for interstitial La (2+, spin 1/2), 0.10 eV for interstitial Te (3+, spin 1/2), 0.19 eV for Te on La (3+), 0.10 eV for Te on La (2+, spin 1/2), 0.19 eV for Te on Ga (3+), 0.10 eV for the La vacancy (2−, spin 1/2), 0.30 eV for interstitial Ga (3−), 0.15 eV for interstitial Ga (2−, spin 1/2), 0.60 eV for La on Te (3−), 0.15 eV for La on Te (2−, spin 1/2) and 0.10 eV for Ga on La (−, spin 1/2)."]}, "run_times": {"this_property": ["Our DFT code, r²SCAN single point, 2 runs (8 atoms): 6 s (36 k-points) and 18 s (160 k-points) on 4 vCPUs (Intel Xeon).", "Our DFT code, r²SCAN single point with band energies, 4 runs (8 atoms, 36 k-points): from 8 s (bands at 20 k-points) to 18 s (bands at 110 k-points) on 4 vCPUs, summing to 52 s.", "Our DFT code, r²SCAN single point with band energies (8 atoms, 36 k-points, bands at 46 k-points): 5 s on 16 vCPUs (AMD EPYC).", "Our DFT code, HSE06 single point with band energies (8 atoms, 72 k-points, bands at 6 k-points): 4.0 min on 16 vCPUs (Intel Xeon).", "Our DFT code, r²SCAN single point with band energies (8 atoms, 96 k-points, bands at 4 k-points): 7 s on 4 vCPUs (AMD EPYC 9R45).", "Our DFT code, r²SCAN DFPT Γ-point phonons, permittivity and Born charges with their ground state (8 atoms, 96 k-points, 288-point k-mesh for the density and further k-points of its own for the field's response): 99 s on 16 vCPUs (AMD EPYC).", "pydefect, finite-size charge corrections, 230 runs: 2 to 4 s each on 4 vCPUs, summing to 11 min.", "Its runs, timed or not, include those on the perfect crystal, and any on an element, but not those behind its hull of competing phases."]}}